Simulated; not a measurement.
{"material": "FeGe on AlSb(001)", "family": "semiconductors under one contact", "design": {"semiconductor": "AlSb", "face": "(001)", "contact": "FeGe"}, "name": "FeGe on AlSb(001)", "semiconductor": "AlSb", "semiconductor_face": "(001)", "contact": "FeGe", "contact_structure": "FeSi type", "contact_space_group": "P2_13", "spin": "parallel moments", "terminating_element": null, "segregated_element": null, "method": "Periodic cells of alternating semiconductor and contact, each with two interfaces and its own orientation of the contact, which takes the strain. The learned potential PET-MAD chose each cell's endings and arrangement. Our DFT code then relaxed all but the semiconductor's middle in r²SCAN (PAW, 480 eV). A barrier joins r²SCAN's Fermi level to the bulk's HSE06 band edges through the electrostatic potential in that middle, with spin–orbit coupling in the valence edge. It and the interface energy are means of the cell's two interfaces. The interface energy is against the bulk semiconductor and the strained contact, whose strain energy is the learned potential's, at the chemical potentials given, which are in the middle of any range that is left free, and against the pure element for any added atoms. That with no reservoir has each cell at the potentials that favour it least, of those that the two crystals allow. A relaxation has settled once its forces are under 0.12 eV/Å and the next step promises under 0.03 eV, or once they are under 0.35 eV/Å and two steps have gained under 0.03 eV.", "check_against_measurements": {"summary": "The calculated electron barriers were compared with 84 published values, for cleanly laid metals and a few silicides on 16 semiconductors, and their difference between two semiconductors under one contact was 0.42 eV off (root mean square), or 0.38 eV without two partly finished cases. Diamond, SiC, GaN and ZnO were then set aside, as their barriers had been 0.6 to 1.2 eV off in separate checks of changing the contact, and on the other eleven it was 0.30 eV off, against 0.58 eV for predicting none, with barriers that were 0.16 eV too low on average, and nearly 0.4 eV on ZnS, ZnTe and CdTe. The difference between two contacts on one III–V crystal was worse than predicting none, and so was that between two nitrides or other such compounds on Si or Ge. On Ge, counting a later comparison, six of the seven contacts that were calculated under 0.35 eV measure 0.49 to 0.60. The ordered alloys, InAs, GaSb, AlSb, AlP, BP, BAs, BeTe, CdSe, the polar faces of CdS, compound contacts on any of these but Si and Ge, hole barriers, interface energies and the effect of changing the face are unchecked.", "properties": {"electron barrier": {"bar": "missed, with an error in a change of 0.42 eV, against a bar of 0.40 and 1.50 for predicting no change, once two partly finished cases are counted", "least_change_taken_as_resolved": "0.45 eV"}}, "failed": {"a barrier's change between two contacts on one III–V crystal": "an error in a change of 0.22 eV, against a bar of 0.40 and 0.17 for predicting no change", "a barrier's change between two nitrides or other such compounds on Si or Ge": "an error in a change of 0.36 eV, against a bar of 0.40 and 0.26 for predicting no change"}}, "notes": ["every interface is clean and at 0 K; the search lets the outer 3 to 4 Å of each crystal mix, which for a reactive metal can take up most or all of the contact, as that may be only 11 Å thick", "the search is short and can miss the lowest arrangement, and the barriers have no image lowering or band bending", "the k-mesh is shifted to leave out the zone's centre, so states at a band's very edge aren't sampled; a negative barrier means that the Fermi level lies in the band, and its size is rough", "VASP supplied the band edges' small steps from the k-mesh to the true extrema, and the spin–orbit shift", "the learned potential has no spin; in r²SCAN the moments were set parallel and no other order was tried, though the real crystal may be antiferromagnetic or nonmagnetic"], "caution": "Some of these results are doubtful; see the notes after them.", "electron_barrier_eV": 0.97, "hole_barrier_eV": 0.6, "hse06_band_gap_eV": 1.57, "interface_energy_J_per_m2": 1.19, "interface_energy_with_no_reservoir_J_per_m2": 1.4, "values_are": "means over the cells", "cells_without_a_result": 0, "barrier_standard_error_eV": 0.1, "barrier_standard_error_is": "from the 0.14 eV by which such a contact's cells usually scatter", "chemical_potentials_against_the_elements_eV": {"Al": -0.27, "Sb": -0.27, "Fe": 0.12, "Ge": 0.12}, "cells": [{"contact_face": "(100)", "contact_strains_percent": [3.5, 3.5], "area_angstrom2": 95.5, "formula": "Al47Fe49Ge47Sb40", "electron_barrier_eV": 0.9, "hole_barrier_eV": 0.67, "interface_energy_J_per_m2": 1.15, "rough_electron_barriers_at_the_semiconductors_upper_and_lower_faces_from_the_field_in_its_middle_eV": [0.97, 0.83], "k_mesh": [4, 4, 1], "largest_force_eV_per_angstrom": 0.115, "relaxation_settled": true, "thickest_mixed_layer_angstrom": 0.5, "contact_atoms": 96, "contact_atoms_over_3.6_angstrom_from_the_semiconductors": 59, "structure_from_the_learned_potential": {"lattice_angstrom": [[4.37, 8.74, 0.0], [-8.74, 4.37, 0.0], [-2.142, 5.744, 38.938]], "species": ["Fe", "Fe", "Fe", "Fe", "Ge", "Ge", "Ge", "Ge", "Ge", "Ge", "Ge", "Ge", "Fe", "Fe", "Fe", "Fe", "Fe", "Ge", "Fe", "Fe", "Fe", "Ge", "Ge", "Ge", "Al", "Al", "Al", "Fe", "Al", "Al", "Al", "Sb", "Sb", "Sb", "Sb", "Sb", "Al", "Al", "Al", "Al", "Al", "Sb", "Sb", "Sb", "Sb", "Sb", "Al", "Al", "Al", "Al", "Al", "Sb", "Sb", "Sb", "Sb", "Sb", "Al", "Al", "Al", "Al", "Al", "Sb", "Sb", "Sb", "Sb", "Sb", "Al", "Al", "Al", "Al", "Al", "Sb", "Sb", "Sb", "Sb", "Sb", "Al", "Al", "Al", "Al", "Al", "Sb", "Sb", "Sb", "Sb", "Sb", "Al", "Al", "Al", "Al", "Al", "Sb", "Sb", "Sb", "Sb", "Sb", "Al", "Al", "Al", "Al", "Al", "Sb", "Sb", "Sb", "Sb", "Sb", "Al", "Al", "Al", "Al", "Al", "Ge", "Al", "Fe", "Ge", "Fe", "Ge", "Fe", "Fe", "Fe", "Fe", "Ge", "Fe", "Ge", "Fe", "Ge", "Ge", "Ge", "Ge", "Ge", "Ge", "Fe", "Fe", "Fe", "Fe", "Fe", "Fe", "Fe", "Fe", "Ge", "Ge", "Ge", "Ge", "Ge", "Ge", "Ge", "Ge", "Fe", "Fe", "Fe", "Fe", "Fe", "Fe", "Fe", "Fe", "Ge", "Ge", "Ge", "Ge", "Ge", "Ge", "Ge", "Ge", "Fe", "Fe", "Fe", "Fe", "Fe", "Fe", "Fe", "Fe", "Ge", "Ge", "Ge", "Ge", "Ge", "Ge", "Ge", "Ge", "Fe", "Fe", "Fe", "Fe"], "cartesian_positions_angstrom": [[-4.82, 6.297, -14.871], [1.646, 8.483, -14.855], [-2.619, 10.614, -14.844], [-0.38, 4.024, -14.833], [-0.47, 6.476, -14.79], [-4.79, 8.736, -14.781], [-2.596, 2.121, -14.661], [-6.966, 4.298, -14.655], [3.565, 7.422, -13.978], [-2.916, 5.12, -13.974], [-7.147, 7.203, -13.966], [-0.722, 9.442, -13.939], [-2.662, 7.913, -13.951], [-0.44, 1.222, -13.924], [1.699, 5.876, -13.777], [-4.828, 3.614, -13.64], [-1.041, 5.577, -12.643], [-3.379, 9.71, -12.629], [-5.221, 8.026, -12.592], [-3.273, 12.078, -12.566], [1.134, 9.974, -12.517], [-5.308, 5.635, -12.521], [-0.873, 3.04, -12.518], [0.561, 7.516, -12.501], [1.016, 4.551, -11.978], [-3.311, 3.516, -11.738], [-5.639, 10.593, -11.733], [-7.398, 6.4, -11.718], [-2.812, 7.172, -11.712], [-0.536, 0.53, -11.705], [-1.214, 10.915, -11.653], [-6.898, 4.35, -10.195], [1.911, 8.445, -10.156], [-1.993, 5.121, -10.076], [-6.253, 8.088, -10.004], [-2.094, 8.976, -9.847], [-4.425, 4.398, -8.792], [0.158, 4.354, -8.593], [4.177, 8.727, -8.494], [-4.213, 8.718, -8.332], [-0.026, 8.714, -8.314], [-4.332, 2.289, -7.02], [-4.363, 6.452, -6.958], [-4.42, 10.943, -6.921], [-0.026, 2.194, -6.997], [0.034, 6.479, -6.92], [2.185, 6.555, -5.408], [-2.185, 2.185, -5.408], [-2.185, 6.555, -5.408], [-2.185, 10.925, -5.408], [-6.555, 6.555, -5.408], [2.185, 8.74, -3.863], [-2.185, 4.37, -3.863], [-2.185, 8.74, -3.863], [-6.555, 4.37, -3.863], [2.185, 4.37, -3.863], [-4.37, 8.74, -2.318], [0.0, 0.0, -2.318], [0.0, 4.37, -2.318], [0.0, 8.74, -2.318], [-4.37, 4.37, -2.318], [-4.37, 10.925, -0.772], [0.0, 2.185, -0.772], [0.0, 6.555, -0.772], [-4.37, 2.185, -0.772], [-4.37, 6.555, -0.772], [-2.185, 6.555, 0.772], [-2.185, 10.925, 0.772], [-6.555, 6.555, 0.772], [2.185, 6.555, 0.772], [-2.185, 2.185, 0.772], [-2.185, 8.74, 2.318], [-6.555, 4.37, 2.318], [2.185, 4.37, 2.318], [2.185, 8.74, 2.318], [-2.185, 4.37, 2.318], [0.0, 4.37, 3.863], [0.0, 8.74, 3.863], [-4.37, 4.37, 3.863], [-4.37, 8.74, 3.863], [-4.37, 13.11, 3.863], [0.0, 6.555, 5.408], [-4.37, 2.185, 5.408], [-4.37, 6.555, 5.408], [-4.37, 10.925, 5.408], [0.0, 2.185, 5.408], [-6.584, 6.54, 6.97], [2.162, 6.582, 6.953], [-2.162, 2.159, 6.964], [-2.161, 6.553, 6.992], [-2.181, 10.917, 6.884], [2.047, 4.395, 8.471], [-2.153, 8.82, 8.474], [-6.616, 4.289, 8.472], [-2.099, 4.321, 8.526], [2.176, 8.736, 8.575], [-4.446, 8.771, 9.844], [-4.381, 4.383, 9.893], [-0.017, 8.893, 10.126], [-4.378, 12.907, 10.131], [-0.002, 4.43, 10.28], [-4.072, 6.586, 11.238], [0.534, 1.96, 11.569], [-0.371, 6.817, 11.724], [-4.503, 10.634, 11.707], [-4.047, 2.471, 11.717], [1.803, 6.817, 13.117], [-1.229, 2.988, 13.199], [-3.121, 8.832, 13.263], [-5.631, 6.933, 13.307], [-5.497, 4.249, 13.34], [-2.849, 5.839, 13.899], [-0.687, 10.119, 14.041], [-5.407, 9.527, 14.067], [3.622, 8.66, 14.058], [-7.52, 5.467, 14.076], [1.255, 4.173, 14.097], [-1.184, 7.593, 14.138], [-3.312, 3.351, 14.144], [-4.779, 5.483, 15.286], [1.91, 7.709, 15.284], [-2.624, 12.175, 15.311], [-0.428, 3.368, 15.388], [-2.588, 1.464, 15.374], [-2.673, 9.74, 15.419], [-0.391, 5.827, 15.461], [-4.612, 7.895, 15.512], [-5.035, 10.723, 16.123], [-7.253, 6.45, 16.182], [-0.703, 8.598, 16.23], [-2.916, 4.264, 16.261], [-4.886, 2.718, 16.278], [-0.449, 0.619, 16.33], [-2.599, 7.052, 16.383], [1.722, 4.935, 16.366], [-1.003, 4.933, 17.525], [-5.39, 7.078, 17.525], [1.205, 9.296, 17.46], [-3.192, 11.474, 17.464], [-1.04, 2.49, 17.626], [-5.442, 4.64, 17.568], [1.202, 6.867, 17.599], [-3.187, 9.0, 17.666], [1.479, 3.955, 18.437], [-2.893, 6.128, 18.467], [3.674, 8.317, 18.389], [-0.704, 10.523, 18.404], [-3.155, 3.261, 18.533], [-7.513, 5.446, 18.523], [-0.936, 7.616, 18.534], [-5.307, 9.793, 18.526], [-0.398, 3.268, 19.707], [-4.792, 5.42, 19.679], [1.81, 7.63, 19.693], [-2.562, 9.826, 19.712], [-2.586, 1.323, 19.784], [-6.946, 3.521, 19.782], [-0.374, 5.701, 19.81], [-4.774, 7.866, 19.814], [-2.887, 4.207, 20.625], [-7.264, 6.408, 20.619], [-0.698, 8.585, 20.63], [-5.066, 10.743, 20.622], [-0.473, 0.581, 20.697], [-4.839, 2.747, 20.719], [1.735, 4.916, 20.744], [-2.638, 7.12, 20.729], [-1.006, 4.918, 21.897], [-5.4, 7.096, 21.903], [1.175, 9.287, 21.883], [-3.193, 11.462, 21.872], [-1.025, 2.494, 21.996], [-5.409, 4.666, 21.986], [1.162, 6.835, 21.997], [-3.2, 9.026, 22.018], [1.484, 3.962, 22.85], [-2.922, 6.131, 22.775], [3.647, 8.336, 22.751], [-0.699, 10.535, 22.819], [-3.159, 3.29, 22.929], [-7.508, 5.452, 22.911], [-0.914, 7.579, 22.934], [-5.318, 9.757, 22.956]]}, "structure_relaxed_in_r2scan": {"lattice_angstrom": [[4.37, 8.74, 0.0], [-8.74, 4.37, 0.0], [-2.158, 5.63, 39.768]], "species": ["Fe", "Fe", "Fe", "Fe", "Ge", "Ge", "Ge", "Ge", "Ge", "Ge", "Ge", "Ge", "Fe", "Fe", "Fe", "Fe", "Fe", "Ge", "Fe", "Fe", "Fe", "Ge", "Ge", "Ge", "Al", "Al", "Al", "Fe", "Al", "Al", "Al", "Sb", "Sb", "Sb", "Sb", "Sb", "Al", "Al", "Al", "Al", "Al", "Sb", "Sb", "Sb", "Sb", "Sb", "Al", "Al", "Al", "Al", "Al", "Sb", "Sb", "Sb", "Sb", "Sb", "Al", "Al", "Al", "Al", "Al", "Sb", "Sb", "Sb", "Sb", "Sb", "Al", "Al", "Al", "Al", "Al", "Sb", "Sb", "Sb", "Sb", "Sb", "Al", "Al", "Al", "Al", "Al", "Sb", "Sb", "Sb", "Sb", "Sb", "Al", "Al", "Al", "Al", "Al", "Sb", "Sb", "Sb", "Sb", "Sb", "Al", "Al", "Al", "Al", "Al", "Sb", "Sb", "Sb", "Sb", "Sb", "Al", "Al", "Al", "Al", "Al", "Ge", "Al", "Fe", "Ge", "Fe", "Ge", "Fe", "Fe", "Fe", "Fe", "Ge", "Fe", "Ge", "Fe", "Ge", "Ge", "Ge", "Ge", "Ge", "Ge", "Fe", "Fe", "Fe", "Fe", "Fe", "Fe", "Fe", "Fe", "Ge", "Ge", "Ge", "Ge", "Ge", "Ge", "Ge", "Ge", "Fe", "Fe", "Fe", "Fe", "Fe", "Fe", "Fe", "Fe", "Ge", "Ge", "Ge", "Ge", "Ge", "Ge", "Ge", "Ge", "Fe", "Fe", "Fe", "Fe", "Fe", "Fe", "Fe", "Fe", "Ge", "Ge", "Ge", "Ge", "Ge", "Ge", "Ge", "Ge", "Fe", "Fe", "Fe", "Fe"], "cartesian_positions_angstrom": [[-4.772, 6.382, -15.194], [1.548, 8.392, -14.977], [-2.834, 10.736, -15.204], [-0.495, 3.977, -15.04], [-0.346, 6.516, -15.102], [-4.708, 8.833, -14.985], [-2.479, 2.187, -14.983], [-6.772, 4.456, -14.965], [3.782, 7.566, -14.139], [-2.919, 5.03, -14.255], [-7.016, 7.304, -14.179], [-0.78, 9.474, -14.111], [-2.576, 7.697, -14.193], [-0.202, 1.389, -14.27], [1.94, 5.95, -14.23], [-4.783, 3.349, -13.934], [-1.043, 5.58, -12.971], [-3.261, 9.66, -12.767], [-5.225, 7.911, -12.724], [-3.015, 12.234, -12.791], [1.243, 9.868, -12.867], [-5.207, 5.412, -12.71], [-0.767, 3.05, -12.518], [0.493, 7.418, -12.578], [1.122, 4.715, -12.218], [-3.194, 3.493, -11.982], [-5.489, 10.648, -11.866], [-7.174, 6.458, -11.739], [-2.821, 7.004, -11.731], [-0.478, 0.603, -11.919], [-1.156, 10.852, -11.636], [-6.73, 4.317, -10.187], [2.181, 8.339, -10.176], [-2.282, 4.916, -9.969], [-6.414, 8.358, -9.964], [-2.054, 8.886, -9.949], [-4.493, 4.454, -8.562], [-0.001, 4.366, -8.585], [4.305, 8.677, -8.504], [-4.243, 8.789, -8.433], [0.084, 8.692, -8.452], [-4.353, 2.226, -7.014], [-4.385, 6.573, -6.93], [-4.379, 10.936, -6.901], [-0.027, 2.178, -7.008], [0.026, 6.502, -6.946], [2.185, 6.555, -5.408], [-2.185, 2.185, -5.408], [-2.185, 6.555, -5.408], [-2.185, 10.925, -5.408], [-6.555, 6.555, -5.408], [2.185, 8.74, -3.863], [-2.185, 4.37, -3.863], [-2.185, 8.74, -3.863], [-6.555, 4.37, -3.863], [2.185, 4.37, -3.863], [-4.37, 8.74, -2.318], [0.0, 0.0, -2.318], [0.0, 4.37, -2.318], [0.0, 8.74, -2.318], [-4.37, 4.37, -2.318], [-4.37, 10.925, -0.772], [0.0, 2.185, -0.772], [0.0, 6.555, -0.772], [-4.37, 2.185, -0.772], [-4.37, 6.555, -0.772], [-2.185, 6.555, 0.772], [-2.185, 10.925, 0.772], [-6.555, 6.555, 0.772], [2.185, 6.555, 0.772], [-2.185, 2.185, 0.772], [-2.185, 8.74, 2.318], [-6.555, 4.37, 2.318], [2.185, 4.37, 2.318], [2.185, 8.74, 2.318], [-2.185, 4.37, 2.318], [0.0, 4.37, 3.863], [0.0, 8.74, 3.863], [-4.37, 4.37, 3.863], [-4.37, 8.74, 3.863], [-4.37, 13.11, 3.863], [0.0, 6.555, 5.408], [-4.37, 2.185, 5.408], [-4.37, 6.555, 5.408], [-4.37, 10.925, 5.408], [0.0, 2.185, 5.408], [-6.576, 6.533, 6.963], [2.175, 6.601, 6.938], [-2.169, 2.156, 6.967], [-2.171, 6.569, 6.973], [-2.177, 10.925, 6.914], [2.058, 4.405, 8.412], [-2.171, 8.8, 8.489], [-6.577, 4.311, 8.507], [-2.121, 4.346, 8.491], [2.188, 8.733, 8.578], [-4.483, 8.77, 9.844], [-4.338, 4.337, 9.955], [-0.019, 8.776, 10.126], [-4.348, 12.982, 10.139], [0.002, 4.481, 10.157], [-4.013, 6.598, 11.298], [0.531, 2.132, 11.458], [-0.349, 6.714, 11.752], [-4.494, 10.674, 11.681], [-3.956, 2.329, 11.73], [1.862, 6.694, 13.13], [-1.26, 2.545, 13.294], [-3.204, 8.731, 13.129], [-5.642, 6.914, 13.347], [-5.477, 4.194, 13.162], [-2.863, 5.626, 13.96], [-0.731, 10.109, 14.075], [-5.35, 9.438, 14.228], [3.497, 8.597, 14.036], [-7.462, 5.397, 14.159], [1.182, 4.036, 14.095], [-1.383, 7.606, 14.355], [-3.354, 3.261, 14.311], [-4.949, 5.288, 15.439], [1.838, 7.581, 15.466], [-2.496, 12.033, 15.21], [-0.506, 3.322, 15.603], [-2.53, 1.342, 15.47], [-2.657, 9.556, 15.491], [-0.148, 5.843, 15.501], [-4.442, 7.715, 15.53], [-4.905, 10.78, 16.204], [-7.191, 6.415, 16.283], [-0.477, 8.641, 16.358], [-2.786, 4.252, 16.42], [-4.695, 2.643, 16.362], [-0.268, 0.388, 16.504], [-2.318, 6.873, 16.56], [2.062, 4.642, 16.549], [-0.822, 4.818, 17.689], [-5.324, 6.932, 17.703], [1.385, 9.144, 17.744], [-3.041, 11.284, 17.599], [-1.074, 2.272, 17.838], [-5.476, 4.43, 17.774], [1.201, 6.625, 17.797], [-3.187, 8.789, 17.837], [1.434, 3.75, 18.751], [-2.947, 5.921, 18.723], [3.677, 8.081, 18.669], [-0.731, 10.31, 18.622], [-3.222, 3.187, 18.823], [-7.57, 5.438, 18.738], [-0.989, 7.504, 18.773], [-5.361, 9.75, 18.691], [-0.464, 3.156, 20.047], [-4.843, 5.341, 20.018], [1.774, 7.538, 19.99], [-2.591, 9.732, 20.048], [-2.506, 1.297, 20.127], [-6.878, 3.508, 20.038], [-0.294, 5.659, 20.143], [-4.7, 7.866, 20.082], [-2.749, 4.195, 21.03], [-7.166, 6.344, 21.016], [-0.555, 8.531, 20.984], [-4.967, 10.683, 20.954], [-0.324, 0.361, 21.04], [-4.708, 2.621, 21.023], [1.855, 4.707, 21.167], [-2.519, 6.958, 21.058], [-0.807, 4.744, 22.405], [-5.222, 6.954, 22.304], [1.308, 9.135, 22.371], [-3.018, 11.281, 22.232], [-1.027, 2.197, 22.4], [-5.399, 4.449, 22.433], [1.191, 6.612, 22.422], [-3.176, 8.803, 22.423], [1.468, 3.665, 23.385], [-2.981, 5.918, 23.267], [3.68, 8.045, 23.198], [-0.743, 10.326, 23.287], [-3.169, 3.219, 23.454], [-7.569, 5.334, 23.424], [-1.023, 7.525, 23.405], [-5.349, 9.613, 23.326]]}}, {"contact_face": "(100)", "contact_strains_percent": [3.5, 3.5], "area_angstrom2": 95.5, "formula": "Al46Fe57Ge55Sb40", "electron_barrier_eV": 1.03, "hole_barrier_eV": 0.54, "interface_energy_J_per_m2": 1.22, "rough_electron_barriers_at_the_semiconductors_upper_and_lower_faces_from_the_field_in_its_middle_eV": [1.19, 0.87], "k_mesh": [4, 4, 1], "largest_force_eV_per_angstrom": 0.194, "relaxation_settled": false, "thickest_mixed_layer_angstrom": 0.7, "contact_atoms": 112, "contact_atoms_over_3.6_angstrom_from_the_semiconductors": 75, "structure_from_the_learned_potential": {"lattice_angstrom": [[4.37, 8.74, 0.0], [-8.74, 4.37, 0.0], [0.283, 1.259, 40.851]], "species": ["Fe", "Fe", "Fe", "Fe", "Ge", "Ge", "Ge", "Ge", "Ge", "Ge", "Fe", "Fe", "Ge", "Ge", "Fe", "Fe", "Ge", "Fe", "Fe", "Fe", "Fe", "Al", "Ge", "Ge", "Al", "Al", "Al", "Al", "Al", "Sb", "Sb", "Sb", "Sb", "Sb", "Al", "Al", "Al", "Al", "Al", "Sb", "Sb", "Sb", "Sb", "Sb", "Al", "Al", "Al", "Al", "Al", "Sb", "Sb", "Sb", "Sb", "Sb", "Al", "Al", "Al", "Al", "Al", "Sb", "Sb", "Sb", "Sb", "Sb", "Al", "Al", "Al", "Al", "Al", "Sb", "Sb", "Sb", "Sb", "Sb", "Al", "Al", "Al", "Al", "Al", "Sb", "Sb", "Sb", "Sb", "Sb", "Al", "Al", "Al", "Al", "Al", "Sb", "Sb", "Sb", "Sb", "Sb", "Al", "Al", "Al", "Al", "Al", "Sb", "Sb", "Sb", "Sb", "Sb", "Fe", "Al", "Al", "Al", "Al", "Al", "Ge", "Ge", "Ge", "Fe", "Ge", "Fe", "Fe", "Fe", "Fe", "Fe", "Fe", "Ge", "Ge", "Fe", "Ge", "Ge", "Ge", "Ge", "Ge", "Ge", "Fe", "Fe", "Fe", "Fe", "Fe", "Fe", "Fe", "Fe", "Ge", "Ge", "Ge", "Ge", "Ge", "Ge", "Ge", "Ge", "Fe", "Fe", "Fe", "Fe", "Fe", "Fe", "Fe", "Fe", "Ge", "Ge", "Ge", "Ge", "Ge", "Ge", "Ge", "Ge", "Fe", "Fe", "Fe", "Fe", "Fe", "Fe", "Fe", "Fe", "Ge", "Ge", "Ge", "Ge", "Ge", "Ge", "Ge", "Ge", "Fe", "Fe", "Fe", "Fe", "Fe", "Fe", "Fe", "Fe", "Ge", "Ge", "Ge", "Ge", "Ge", "Ge", "Ge", "Ge", "Fe", "Fe", "Fe", "Fe"], "cartesian_positions_angstrom": [[-1.856, 3.941, -14.81], [-4.064, 10.575, -14.78], [-6.146, 6.192, -14.77], [0.373, 8.396, -14.739], [-4.271, 4.027, -14.734], [0.131, 1.812, -14.667], [2.249, 6.269, -14.638], [-2.091, 8.336, -14.498], [-0.727, 5.82, -14.026], [-7.208, 3.724, -13.902], [3.06, 8.436, -13.84], [-3.467, 6.196, -13.844], [-4.979, 8.157, -13.775], [-2.911, 1.616, -13.785], [-1.431, 10.485, -13.723], [0.877, 3.951, -13.72], [-5.237, 5.365, -12.562], [-3.435, 3.624, -12.566], [-7.617, 5.581, -12.538], [-1.0, 7.528, -12.483], [-5.686, 10.136, -12.496], [-0.933, 2.953, -12.508], [-3.374, 10.188, -12.433], [1.287, 7.96, -12.392], [0.53, 5.578, -11.848], [-6.747, 7.611, -11.76], [-2.406, 5.774, -11.808], [3.88, 8.237, -11.662], [-0.946, 11.156, -11.49], [-1.914, 8.68, -10.264], [-6.856, 4.363, -10.194], [-2.495, 3.48, -10.109], [2.476, 5.023, -9.929], [2.106, 9.208, -9.769], [-0.026, 4.363, -8.765], [-4.578, 4.339, -8.531], [-4.065, 8.721, -8.555], [-0.053, 8.694, -8.37], [4.309, 8.737, -8.358], [-4.425, 2.188, -6.913], [-4.358, 6.547, -7.007], [-4.327, 10.876, -6.924], [0.035, 2.27, -6.983], [-0.025, 6.444, -6.981], [2.185, 6.555, -5.408], [-2.185, 2.185, -5.408], [-2.185, 6.555, -5.408], [-2.185, 10.925, -5.408], [-6.555, 6.555, -5.408], [2.185, 8.74, -3.863], [-2.185, 4.37, -3.863], [-2.185, 8.74, -3.863], [-6.555, 4.37, -3.863], [2.185, 4.37, -3.863], [-4.37, 8.74, -2.318], [0.0, 0.0, -2.318], [0.0, 4.37, -2.318], [0.0, 8.74, -2.318], [-4.37, 4.37, -2.318], [-4.37, 10.925, -0.772], [0.0, 2.185, -0.772], [0.0, 6.555, -0.772], [-4.37, 2.185, -0.772], [-4.37, 6.555, -0.772], [-2.185, 6.555, 0.772], [-2.185, 10.925, 0.772], [-6.555, 6.555, 0.772], [2.185, 6.555, 0.772], [-2.185, 2.185, 0.772], [-2.185, 8.74, 2.318], [-6.555, 4.37, 2.318], [2.185, 4.37, 2.318], [2.185, 8.74, 2.318], [-2.185, 4.37, 2.318], [0.0, 4.37, 3.863], [0.0, 8.74, 3.863], [-4.37, 4.37, 3.863], [-4.37, 8.74, 3.863], [-4.37, 13.11, 3.863], [0.0, 6.555, 5.408], [-4.37, 2.185, 5.408], [-4.37, 6.555, 5.408], [-4.37, 10.925, 5.408], [0.0, 2.185, 5.408], [-6.57, 6.73, 6.928], [2.17, 6.485, 7.002], [-2.213, 2.148, 6.968], [-2.164, 6.559, 6.927], [-2.158, 10.89, 6.984], [-6.534, 4.486, 8.342], [-2.198, 4.37, 8.427], [-2.028, 8.646, 8.549], [2.117, 8.71, 8.547], [1.934, 4.394, 8.634], [-4.41, 8.717, 9.716], [-8.683, 4.415, 9.845], [-4.401, 4.668, 9.926], [0.095, 8.472, 10.366], [-1.94, 3.924, 11.042], [-4.163, 10.886, 11.194], [-0.888, 11.1, 11.279], [0.338, 5.77, 11.441], [-0.344, 1.864, 11.723], [-4.541, 6.937, 11.781], [-4.061, 4.374, 12.275], [-7.03, 7.633, 12.802], [2.715, 7.458, 12.975], [-2.28, 5.756, 12.958], [0.57, 9.522, 13.062], [-2.338, 9.717, 13.204], [-6.07, 5.002, 13.725], [-2.705, 2.958, 13.76], [-0.264, 7.182, 13.877], [-1.419, 0.977, 13.846], [-4.947, 9.399, 13.89], [-5.308, 2.824, 13.9], [1.356, 5.411, 13.924], [-3.243, 7.692, 13.959], [-7.436, 6.696, 14.978], [-3.191, 4.834, 15.039], [-0.952, 8.987, 15.095], [-0.657, 4.581, 15.12], [-2.952, 11.314, 15.175], [3.342, 6.945, 15.224], [-5.001, 6.841, 15.277], [1.503, 8.896, 15.409], [-0.054, 0.572, 15.8], [-2.217, 7.158, 16.025], [-4.394, 2.733, 16.026], [2.143, 4.97, 16.091], [-1.546, 2.554, 16.072], [-3.734, 9.17, 16.134], [-5.861, 4.66, 16.109], [0.621, 6.84, 16.177], [0.619, 9.648, 17.36], [-1.518, 5.237, 17.242], [-3.717, 11.869, 17.277], [-5.94, 7.42, 17.298], [-1.81, 9.675, 17.386], [-3.962, 5.258, 17.39], [2.574, 7.444, 17.47], [0.372, 3.06, 17.352], [-0.342, 7.133, 18.25], [-2.482, 2.785, 18.201], [-4.675, 9.319, 18.239], [-6.89, 4.979, 18.182], [-5.402, 3.033, 18.316], [-3.209, 7.388, 18.323], [-1.028, 0.84, 18.302], [1.144, 5.184, 18.331], [-1.034, 9.031, 19.487], [-3.199, 4.644, 19.478], [3.374, 6.825, 19.514], [1.149, 2.467, 19.468], [-2.94, 11.204, 19.593], [-5.146, 6.823, 19.585], [1.419, 9.031, 19.609], [-0.772, 4.626, 19.583], [-4.438, 2.77, 20.406], [-2.257, 7.139, 20.418], [-0.066, 0.577, 20.399], [2.118, 4.953, 20.42], [-3.719, 9.086, 20.525], [-5.906, 4.713, 20.507], [0.657, 6.905, 20.524], [-1.533, 2.518, 20.512], [0.629, 9.645, 21.69], [-1.54, 5.264, 21.675], [-3.725, 11.822, 21.687], [-5.919, 7.451, 21.678], [-1.8, 9.638, 21.798], [-3.983, 5.267, 21.774], [2.577, 7.453, 21.797], [0.39, 3.083, 21.776], [-0.304, 7.148, 22.61], [-2.506, 2.778, 22.604], [-4.689, 9.341, 22.618], [-6.867, 4.958, 22.6], [-5.402, 3.006, 22.719], [-3.243, 7.388, 22.699], [-1.05, 0.832, 22.7], [1.177, 5.196, 22.726], [-1.027, 9.016, 23.899], [-3.207, 4.645, 23.864], [3.362, 6.845, 23.888], [1.161, 2.471, 23.872], [-2.932, 11.175, 24.016], [-5.159, 6.825, 23.971], [1.409, 9.028, 23.996], [-0.754, 4.616, 23.966], [-4.432, 2.747, 24.812], [-2.28, 7.124, 24.756], [-0.069, 0.581, 24.761], [2.173, 4.964, 24.83], [-3.736, 9.112, 24.958], [-5.918, 4.68, 24.885], [0.692, 6.883, 24.868], [-1.575, 2.543, 24.928]]}, "structure_relaxed_in_r2scan": {"lattice_angstrom": [[4.37, 8.74, 0.0], [-8.74, 4.37, 0.0], [0.371, 1.609, 41.621]], "species": ["Fe", "Fe", "Fe", "Fe", "Ge", "Ge", "Ge", "Ge", "Ge", "Ge", "Fe", "Fe", "Ge", "Ge", "Fe", "Fe", "Ge", "Fe", "Fe", "Fe", "Fe", "Al", "Ge", "Ge", "Al", "Al", "Al", "Al", "Al", "Sb", "Sb", "Sb", "Sb", "Sb", "Al", "Al", "Al", "Al", "Al", "Sb", "Sb", "Sb", "Sb", "Sb", "Al", "Al", "Al", "Al", "Al", "Sb", "Sb", "Sb", "Sb", "Sb", "Al", "Al", "Al", "Al", "Al", "Sb", "Sb", "Sb", "Sb", "Sb", "Al", "Al", "Al", "Al", "Al", "Sb", "Sb", "Sb", "Sb", "Sb", "Al", "Al", "Al", "Al", "Al", "Sb", "Sb", "Sb", "Sb", "Sb", "Al", "Al", "Al", "Al", "Al", "Sb", "Sb", "Sb", "Sb", "Sb", "Al", "Al", "Al", "Al", "Al", "Sb", "Sb", "Sb", "Sb", "Sb", "Fe", "Al", "Al", "Al", "Al", "Al", "Ge", "Ge", "Ge", "Fe", "Ge", "Fe", "Fe", "Fe", "Fe", "Fe", "Fe", "Ge", "Ge", "Fe", "Ge", "Ge", "Ge", "Ge", "Ge", "Ge", "Fe", "Fe", "Fe", "Fe", "Fe", "Fe", "Fe", "Fe", "Ge", "Ge", "Ge", "Ge", "Ge", "Ge", "Ge", "Ge", "Fe", "Fe", "Fe", "Fe", "Fe", "Fe", "Fe", "Fe", "Ge", "Ge", "Ge", "Ge", "Ge", "Ge", "Ge", "Ge", "Fe", "Fe", "Fe", "Fe", "Fe", "Fe", "Fe", "Fe", "Ge", "Ge", "Ge", "Ge", "Ge", "Ge", "Ge", "Ge", "Fe", "Fe", "Fe", "Fe", "Fe", "Fe", "Fe", "Fe", "Ge", "Ge", "Ge", "Ge", "Ge", "Ge", "Ge", "Ge", "Fe", "Fe", "Fe", "Fe"], "cartesian_positions_angstrom": [[-1.97, 3.668, -14.742], [-4.356, 10.342, -15.008], [-6.35, 5.829, -14.866], [0.161, 8.09, -14.886], [-4.51, 3.842, -14.785], [-0.141, 1.726, -14.733], [1.911, 6.122, -14.716], [-2.424, 8.345, -14.823], [-1.095, 5.893, -13.948], [-7.395, 3.496, -13.979], [2.954, 8.289, -14.04], [-3.641, 6.113, -14.0], [-5.257, 8.092, -13.781], [-3.195, 1.322, -13.605], [-1.446, 10.332, -13.88], [0.544, 3.986, -13.883], [-5.314, 5.353, -12.469], [-3.365, 3.524, -12.656], [-7.751, 5.408, -12.678], [-1.107, 8.098, -12.76], [-5.819, 10.087, -12.537], [-1.016, 2.498, -12.253], [-3.417, 9.95, -12.535], [1.358, 7.848, -12.148], [0.339, 5.54, -11.878], [-6.994, 7.482, -11.822], [-2.698, 6.455, -11.687], [3.999, 7.94, -11.721], [-1.07, 11.008, -11.559], [-1.97, 8.69, -10.106], [-6.75, 4.25, -10.151], [-2.214, 4.288, -10.218], [2.317, 4.792, -9.921], [2.17, 9.275, -9.944], [0.008, 4.37, -8.576], [-4.436, 4.372, -8.603], [-4.185, 8.724, -8.516], [0.093, 8.667, -8.399], [4.282, 8.673, -8.439], [-4.395, 2.2, -6.974], [-4.361, 6.529, -6.997], [-4.351, 10.872, -6.926], [0.013, 2.186, -6.982], [-0.008, 6.479, -6.923], [2.185, 6.555, -5.408], [-2.185, 2.185, -5.408], [-2.185, 6.555, -5.408], [-2.185, 10.925, -5.408], [-6.555, 6.555, -5.408], [2.185, 8.74, -3.863], [-2.185, 4.37, -3.863], [-2.185, 8.74, -3.863], [-6.555, 4.37, -3.863], [2.185, 4.37, -3.863], [-4.37, 8.74, -2.318], [0.0, 0.0, -2.318], [0.0, 4.37, -2.318], [0.0, 8.74, -2.318], [-4.37, 4.37, -2.318], [-4.37, 10.925, -0.772], [0.0, 2.185, -0.772], [0.0, 6.555, -0.772], [-4.37, 2.185, -0.772], [-4.37, 6.555, -0.772], [-2.185, 6.555, 0.772], [-2.185, 10.925, 0.772], [-6.555, 6.555, 0.772], [2.185, 6.555, 0.772], [-2.185, 2.185, 0.772], [-2.185, 8.74, 2.318], [-6.555, 4.37, 2.318], [2.185, 4.37, 2.318], [2.185, 8.74, 2.318], [-2.185, 4.37, 2.318], [0.0, 4.37, 3.863], [0.0, 8.74, 3.863], [-4.37, 4.37, 3.863], [-4.37, 8.74, 3.863], [-4.37, 13.11, 3.863], [0.0, 6.555, 5.408], [-4.37, 2.185, 5.408], [-4.37, 6.555, 5.408], [-4.37, 10.925, 5.408], [0.0, 2.185, 5.408], [-6.566, 6.694, 6.923], [2.181, 6.48, 6.976], [-2.213, 2.178, 6.953], [-2.171, 6.571, 6.93], [-2.158, 10.923, 6.974], [-6.532, 4.486, 8.394], [-2.198, 4.384, 8.46], [-2.072, 8.691, 8.522], [2.135, 8.723, 8.474], [1.899, 4.374, 8.584], [-4.462, 8.75, 9.69], [-8.712, 4.487, 9.851], [-4.386, 4.688, 9.968], [0.101, 8.428, 10.217], [-1.793, 4.016, 11.087], [-4.475, 10.963, 11.176], [-0.612, 10.982, 11.193], [0.316, 5.836, 11.428], [-0.267, 1.912, 11.788], [-4.467, 6.99, 11.755], [-3.938, 4.397, 12.408], [-6.916, 7.598, 12.893], [2.495, 7.469, 13.03], [-2.199, 5.924, 13.044], [0.67, 9.586, 13.127], [-2.586, 10.141, 12.891], [-6.097, 5.148, 13.811], [-2.58, 3.04, 13.842], [-0.306, 7.398, 13.881], [-1.348, 0.974, 14.028], [-5.025, 9.55, 13.98], [-5.203, 2.88, 13.887], [1.248, 5.428, 13.996], [-3.096, 8.039, 14.15], [-7.244, 6.976, 15.384], [-3.357, 4.948, 15.125], [-1.172, 9.374, 15.107], [-0.696, 4.65, 15.18], [-2.924, 11.452, 15.175], [3.374, 7.192, 15.402], [-4.858, 6.956, 15.359], [1.446, 9.052, 15.638], [0.035, 0.732, 16.003], [-2.086, 7.222, 16.194], [-4.367, 2.87, 16.148], [2.161, 5.076, 16.22], [-1.675, 2.612, 16.287], [-3.87, 9.143, 16.36], [-6.033, 4.747, 16.363], [0.5, 6.869, 16.276], [0.446, 9.828, 17.706], [-1.584, 5.26, 17.467], [-3.873, 11.956, 17.49], [-5.994, 7.488, 17.485], [-1.994, 9.957, 17.568], [-4.088, 5.534, 17.611], [2.353, 7.604, 17.693], [0.242, 3.258, 17.593], [-0.464, 7.363, 18.473], [-2.593, 2.991, 18.532], [-4.884, 9.584, 18.549], [-7.048, 5.225, 18.521], [-5.297, 3.359, 18.583], [-3.193, 7.754, 18.562], [-0.974, 1.034, 18.532], [1.092, 5.422, 18.605], [-1.015, 9.265, 19.781], [-3.273, 4.891, 19.815], [3.374, 7.148, 19.894], [1.144, 2.788, 19.871], [-2.87, 11.32, 19.88], [-5.088, 6.943, 19.889], [1.51, 9.177, 19.948], [-0.76, 4.764, 19.921], [-4.388, 2.861, 20.835], [-2.217, 7.238, 20.772], [-0.026, 0.738, 20.78], [2.111, 5.113, 20.808], [-3.89, 9.139, 20.921], [-6.015, 4.754, 20.889], [0.515, 7.03, 20.858], [-1.64, 2.623, 20.947], [0.526, 9.685, 22.173], [-1.674, 5.341, 22.144], [-3.845, 11.912, 22.07], [-6.007, 7.572, 22.086], [-1.975, 9.886, 22.188], [-4.158, 5.514, 22.218], [2.388, 7.647, 22.24], [0.213, 3.333, 22.252], [-0.473, 7.364, 23.084], [-2.673, 3.017, 23.134], [-4.873, 9.61, 23.15], [-7.036, 5.258, 23.076], [-5.42, 3.321, 23.195], [-3.216, 7.719, 23.115], [-1.084, 1.104, 23.136], [1.136, 5.44, 23.251], [-1.036, 9.294, 24.384], [-3.233, 4.929, 24.428], [3.296, 7.148, 24.496], [1.199, 2.817, 24.448], [-2.928, 11.371, 24.488], [-5.058, 7.0, 24.487], [1.464, 9.148, 24.528], [-0.741, 4.8, 24.573], [-4.406, 2.906, 25.419], [-2.237, 7.249, 25.343], [-0.024, 0.806, 25.315], [2.128, 5.111, 25.495], [-3.936, 9.16, 25.602], [-5.995, 4.856, 25.436], [0.452, 7.0, 25.506], [-1.747, 2.653, 25.629]]}}], "notes_on_the_results": {"notes": ["the relaxation of cell 2 stopped before it had settled, so those values aren't a fully relaxed interface's", "the search could add or remove atoms at the chemical potentials given, as if from a reservoir, and the interface energy includes what that gained; had the two crystals been their only source, with pure elements left over, the same cells would give 1.40 J/m², or less if those elements reacted in turn"]}, "run_times": ["structure search with the learned potential PET-MAD, 2 runs (183 to 198 atoms): 1,132 to 1,996 s each on 16 vCPUs (AMD EPYC).", "r²SCAN relaxation in our DFT code (183 atoms): 1,796 s on 60 vCPUs (Intel Xeon).", "r²SCAN single point in our DFT code (183 atoms): 4,813 s on 60 vCPUs (Intel Xeon).", "r²SCAN relaxation in our DFT code (198 atoms): 4,201 s on 60 vCPUs (Intel Xeon).", "r²SCAN single point in our DFT code (198 atoms): 802 s on 60 vCPUs (AMD EPYC)."]}